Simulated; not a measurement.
{"formula": "ZrNb2Mn3", "space_group": "P4/mmm", "property": "orbital make-up of the electronic states", "method": {"name": "r²SCAN, with Löwdin's projections of the states", "program": "our DFT code", "known_error": "In our tests on 61 crystals, our DFT code and VASP agreed within 0.05 eV on a centre and 1 point on a share nine times in ten, but another choice of orbitals often changes a share by 10 to 60% of itself, and typically moves a centre by 0.1 eV, or by 0.3 for an early metal's d and 0.7 for a metal's p."}, "notes": ["Our DFT code projects the states on free atoms' orbitals, made orthogonal by Löwdin's method, and our own script averages over energy, so counts and shares are approximate.", "A shell's centre is the mean energy of the middle 80% of its filled states, over all its element's atoms, and its marks are the means around their 10% and 90% points. Its count includes its share of the bonds, so a formally empty shell has one too.", "Energies are from the Fermi level, and states are counted down to −12 eV, or −17 for Zr 4d and Nb 4d. A shell may have gaps between its marks, so its centre is a mean and needn't be a level. Weight in a distant band can pull a mark far out, and the centre too.", "Densities of states are of both spins, and are converged to about 5%, except beside narrow peaks and in dips. Those at the Fermi level are averaged over about 0.1 eV, so beside a steep edge they take in its tail.", "The rest of the states lies in shells that aren't named, such as most elements' outer s, or in no orbital, as between the atoms. Most metals' empty p shells aren't projected on, so their neighbours' counts and shares take in part of that weight.", "The remaining notes are on the crystal's structure and ground state.", "r²SCAN can give a metal moments that are too large, or that the real one lacks, and can choose the wrong order.", "r²SCAN's large moments on Mn made several metals' volumes over 5% too large in our tests."], "caution": "The crystal's structure or ground state is in some doubt; see the notes after the results.", "values": {"filled_shells": {"Zr 4d": {"electrons_per_atom": 3.2, "centre_eV": -1.76, "lower_mark_eV": -3.6, "upper_mark_eV": -0.3}, "Nb 4d": {"electrons_per_atom": 4.4, "centre_eV": -2.29, "lower_mark_eV": -4.0, "upper_mark_eV": -0.5}, "Mn 3d": {"electrons_per_atom": 5.7, "centre_eV": -2.34, "lower_mark_eV": -3.6, "upper_mark_eV": -0.6}}, "states_at_the_fermi_level_per_eV_per_atom": 0.87, "mean_states_per_eV_per_atom_in_ranges_from_the_fermi_level": {"−1.5 to 0 eV": 1.01, "−0.3 to 0 eV": 1.09, "0 to 0.3 eV": 0.76, "0 to 1.5 eV": 0.9}, "shares_at_the_fermi_level_percent": {"Mn 3d": 39, "Nb 4d": 26, "Zr 4d": 16, "the rest": 18}, "states_at_the_fermi_level_per_eV_per_atom_of_its_element": {"Zr 4d": 0.84, "Nb 4d": 0.68, "Mn 3d": 0.68}}, "structure": {"cell": {"a": 3.177, "c": 9.89}, "sites": [["Zr", "1a", 0, 0, 0], ["Nb", "2g", 0, 0, 0.3412], ["Mn", "1d", 0.5, 0.5, 0.5], ["Mn", "2h", 0.5, 0.5, 0.1978]], "relaxed_in": "r²SCAN", "starting_structure": "a calculated one from the Alexandria database"}, "ground_state": {"method": "r²SCAN", "program": "our DFT code", "energy_above_hull_meV_per_atom": 148, "magnetic_order": "ferrimagnetic", "kind_of_order_is_decided_in_this_method": false}, "notes_on_the_results": {"notes": ["Within 1.5 eV of the Fermi level the density of states, per eV and atom and averaged over about 0.1 eV, is highest (1.37) at −0.35 eV. Within 1.5 eV of the Fermi level it is lowest (0.74) at +0.20 eV.", "The remaining notes are on the crystal's structure and ground state.", "The magnetic order is undecided, since the lowest states are too close to rank with confidence."]}, "run_times": {"this_property": ["Our DFT code, r²SCAN single point with density of states (6 atoms, 484 k-points, 3,087-point k-mesh for the density of states, spin-polarised): 25 s on 16 vCPUs (AMD EPYC)."]}}